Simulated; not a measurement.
{"material": "amorphous Ga₂O₃", "defect": "Ta in place of Ga", "method": "These results are calculated by density functional theory, in the hybrid HSE06 unless a key names another functional. The film is modelled by 6 periodic cells, with no surface, which were chosen from 8 for a low energy and a wide gap. First the learned potential PET-MAD-S 1.6 quenched them from the melt at about 50 K/ps, with springs to keep hot anions from pairing. r²SCAN then aged each by keeping whichever of over 100 local disturbances lowered it, and r²SCAN+rVV10 relaxed it to zero stress. Plain r²SCAN then relaxed its atoms once more. Each site is a random Ga atom of a cell. The film only relaxes about the defect, and isn't melted or annealed with it, so an impurity that was there during growth may be bonded otherwise. Our plane-wave PAW DFT code relaxed each charge at fixed volume and spin, first in r²SCAN (500 eV) from distorted starts and from the neighbouring charges' structures, and then in HSE06 (450 eV) from the best of those, at the k-point (¼, ¼, ¼), with Γ too for the band edges. Spin–orbit coupling and zero-point motion are left out. Charged cells have Kumagai and Oba's correction, and vertical levels that of Gake et al., both in our own code, with the film's dielectric constants from perturbation theory in r²SCAN, at Γ in one to three of its cells.", "known_error": "In our tests, mostly on vacancies, H and main-group guests in oxides and nitrides, a site's thermodynamic level in HSE06 moved by 0.05 eV in VASP at the same structures (root mean square), by 0.2 in a cell four times as large, and by 0.2 with 60% more starts, which moved a mean of six sites by 0.1. Most hardly moved, and a few by 1 eV or more. Those starts moved HSE06's vertical levels by 0.4 eV, and formation energies in both HSE06 and r²SCAN by 0.2, apart from two sites in Si₃N₄. Where we compared them, HSE06's gaps of such cells lay from about 1.5 eV under measured ones (SiO₂ and AlN) to about 1 over (Nb₂O₅), so whether a level near an edge is in a real film's gap isn't settled.", "check_against_measurements": "In HSE06, eleven vertical levels in amorphous oxides were 0.9 eV from measured absorption, photoemission and detrapping energies (root mean square), which misses our bar of 0.6, though an absorption also has the attraction that these leave out. The error in a change was 1.2 eV, against 2.1 for predicting none. HSE06's thermodynamic levels in two silicate glasses failed against redox potentials in melts: under 80% of pairs were in order, and changes were worse than predicting none. A melt compensates each charge and these cells don't, and the errors follow the defect's charge, by about 1 eV for each unit.", "definitions": "A level is the Fermi level at which two relaxed charges are equal in energy, whatever barrier lies between them. A vertical level keeps the atoms of its first charge, and has no attraction between electron and hole. Each method's edges are its own highest filled and lowest empty levels of the same cell with nothing added. They can be tail states, and they and the film's own traps can lie on the miscoordinated atoms that a fast quench leaves. U is the level at which a charge gains an electron less that at which it loses one. It is given only at sites where every carrier is on or beside the defect, and the spin on the Ta changes in both steps with no bond between anions made or broken, so its mean needn't be the difference of the mean levels. A carrier counts as spread if under about half of it lies in a sphere of 15 atoms' volume. So small a cell can't hold a shallow, hydrogen-like state. A state with no unpaired electron is spin-restricted. Each method has its own state of each charge, which is the lowest that it found, except that one with a spread carrier has to be 0.7 eV lower to count, and one with a carrier trapped elsewhere 0.5 eV. Charges that weren't tried can be lower, as the film itself can trap further carriers. A bond is any contact within 0.45 Å of the covalent radii's sum that no third atom bridges at over 80°. Formation energies have the Fermi level at the method's own valence edge, and exchange atoms with bcc Ta and α-Ga. They leave out what the glass itself gained, where undoing the defect shows a gain. If the Ta held all the change, its formal valence would be the charge plus 3.", "charges_tried": ["+2", "+1", "0", "−1"], "sites": 6, "levels": [{"charges": "+2/+1", "above_valence_edge_in_hse06_ev": {"mean": 3.83, "standard_deviation": 0.17, "sites": 6}, "below_conduction_edge_in_hse06_ev": {"mean": -0.08, "standard_deviation": 0.2, "sites": 6}, "above_valence_edge_by_site_in_hse06_ev": [3.8, 3.98, 3.77, 4.08, 3.63, 3.73], "above_valence_edge_in_r2scan_ev": {"mean": 2.93, "standard_deviation": 0.09, "sites": 3}, "notes_on_hse06": ["At 3 of the 6 sites it lies above the conduction edge, so charge +1 is at best metastable."]}, {"charges": "+1/0", "above_valence_edge_in_hse06_ev": {"mean": 3.78, "standard_deviation": 0.25, "sites": 5}, "below_conduction_edge_in_hse06_ev": {"mean": -0.05, "standard_deviation": 0.25, "sites": 5}, "above_valence_edge_by_site_in_hse06_ev": [null, 3.41, 3.74, 3.69, 4.03, 4.0], "above_valence_edge_where_all_carriers_are_on_or_beside_the_defect_in_hse06_ev": {"mean": 3.71, "standard_deviation": 0.24, "sites": 4}, "above_valence_edge_in_r2scan_ev": {"mean": 2.91, "standard_deviation": 0.15, "sites": 2}, "notes_on_hse06": ["At 3 of the 6 sites it lies above the conduction edge, so charge 0 is at best metastable.", "At 1 of the 6 sites there is no value, as a carrier is spread over the cell at charge 0.", "At 1 of the 6 sites a carrier lies mainly on the film's atoms beyond the defect's first neighbours at charge 0, in a trap that the film has anyway or that the defect made."]}, {"charges": "0/−1", "above_valence_edge_in_hse06_ev": {"mean": 4.72, "sites": 1}, "below_conduction_edge_in_hse06_ev": {"mean": -1.0, "sites": 1}, "above_valence_edge_by_site_in_hse06_ev": [null, 4.72, null, null, null, null], "notes_on_hse06": ["At 4 of the 6 sites there is no value, as a carrier is spread over the cell at charge −1.", "At 1 of the 6 sites there is no value, as a carrier is spread over the cell at charge 0 and −1.", "At 1 of the 6 sites it lies above the conduction edge, so charge −1 is at best metastable."]}, {"charges": "+2/0", "above_valence_edge_in_hse06_ev": {"mean": 3.81, "standard_deviation": 0.08, "sites": 5}, "below_conduction_edge_in_hse06_ev": {"mean": -0.08, "standard_deviation": 0.11, "sites": 5}, "above_valence_edge_by_site_in_hse06_ev": [null, 3.7, 3.76, 3.88, 3.83, 3.86], "above_valence_edge_where_all_carriers_are_on_or_beside_the_defect_in_hse06_ev": {"mean": 3.8, "standard_deviation": 0.09, "sites": 4}, "above_valence_edge_in_r2scan_ev": {"mean": 2.92, "standard_deviation": 0.09, "sites": 5}, "notes_on_hse06": ["At 3 of the 6 sites it lies above the conduction edge, so charge 0 is at best metastable.", "At 1 of the 6 sites there is no value, as a carrier is spread over the cell at charge 0.", "At 1 of the 6 sites a carrier lies mainly on the film's atoms beyond the defect's first neighbours at charge 0, in a trap that the film has anyway or that the defect made."]}], "vertical_levels": [{"from_charge": "+1", "to_charge": "+2", "above_valence_edge_in_hse06_ev": {"mean": 2.7, "standard_deviation": 0.26, "sites": 6}, "below_conduction_edge_in_hse06_ev": {"mean": 1.05, "standard_deviation": 0.3, "sites": 6}, "above_valence_edge_by_site_in_hse06_ev": [2.67, 2.97, 2.55, 3.02, 2.32, 2.68]}, {"from_charge": "0", "to_charge": "+1", "above_valence_edge_in_hse06_ev": {"mean": 1.79, "standard_deviation": 0.54, "sites": 4}, "below_conduction_edge_in_hse06_ev": {"mean": 1.93, "standard_deviation": 0.57, "sites": 4}, "above_valence_edge_by_site_in_hse06_ev": [null, 1.5, 1.48, 1.59, null, 2.61], "notes_on_hse06": ["At 2 of the 6 sites there is no value, as a carrier lay away from the defect, the orbital nearest the gap wasn't the defect's, the changed state wasn't found on it, or a calculation failed. The mean leaves such sites out."]}, {"from_charge": "−1", "to_charge": "0", "above_valence_edge_in_hse06_ev": {"mean": 3.75, "sites": 1}, "below_conduction_edge_in_hse06_ev": {"mean": -0.03, "sites": 1}, "above_valence_edge_by_site_in_hse06_ev": [null, 3.75, null, null, null, null], "notes_on_hse06": ["At 5 of the 6 sites there is no value, as a carrier lay away from the defect, the orbital nearest the gap wasn't the defect's, the changed state wasn't found on it, or a calculation failed. The mean leaves such sites out.", "At 1 of the 6 sites it lies within the conduction band."]}], "u_by_charge_in_hse06_ev": {"+1": {"mean": -0.18, "standard_deviation": 0.37, "sites": 4}, "0": {"mean": 1.31, "sites": 1}}, "states_in_hse06": [{"charge": "+2", "sites_where_it_is_the_lowest_of_the_charges_tried_somewhere_in_the_gap": 6, "sites_by_unpaired_electrons": {"0": 6}, "bonds_of_the_added_Ta": {"O": {"mean_number": 5.7, "mean_length_angstrom": 1.99}}, "formation_energy_in_r2scan_ev": {"mean": -6.12, "standard_deviation": 0.18, "sites": 6}}, {"charge": "+1", "sites_by_where_its_carriers_lie": {"on or beside the defect": 6}, "sites_where_it_is_the_lowest_of_the_charges_tried_somewhere_in_the_gap": 2, "sites_by_unpaired_electrons": {"1": 6}, "sites_by_element_with_most_spin": {"Ta": 6}, "spin_on_the_added_Ta_where_the_state_has_unpaired_electrons": {"mean": 0.64, "standard_deviation": 0.09, "sites": 6}, "bonds_of_the_added_Ta": {"O": {"mean_number": 5.7, "mean_length_angstrom": 2.06}}, "formation_energy_in_r2scan_ev": {"mean": -3.11, "standard_deviation": 0.15, "sites": 3}}, {"charge": "0", "sites_by_where_its_carriers_lie": {"on or beside the defect": 4, "some spread over the cell": 1, "some trapped elsewhere in the film": 1}, "sites_where_it_is_the_lowest_of_the_charges_tried_somewhere_in_the_gap": 2, "sites_by_unpaired_electrons": {"0": 5}, "the_guests_spin_and_bonds_are_of": "the 4 of these sites with no carrier elsewhere", "bonds_of_the_added_Ta": {"O": {"mean_number": 5.5, "mean_length_angstrom": 2.03}, "Ga": {"mean_number": 1.0, "mean_length_angstrom": 2.78}}, "formation_energy_in_r2scan_ev": {"mean": -0.26, "standard_deviation": 0.29, "sites": 5}}, {"charge": "−1", "sites_by_where_its_carriers_lie": {"some spread over the cell": 5, "on or beside the defect": 1}, "sites_where_it_is_the_lowest_of_the_charges_tried_somewhere_in_the_gap": 0, "sites_by_unpaired_electrons": {"1": 1}, "sites_by_element_with_most_spin": {"Ta": 1}, "spin_on_the_added_Ta_where_the_state_has_unpaired_electrons": {"mean": 0.69, "sites": 1}, "bonds_of_the_added_Ta": {"O": {"mean_number": 5.0, "mean_length_angstrom": 2.03}, "Ga": {"mean_number": 1.0, "mean_length_angstrom": 2.66}}}], "film": {"cells": 6, "atoms_in_a_cell": {"Ga": 42, "O": 63}, "atoms_of_all_its_cells_by_number_of_bonds_in_r2scan": {"Ga": {"4": 111, "5": 120, "6": 21}, "O": {"2": 10, "3": 322, "4": 46}}, "density_in_r2scan_rvv10_g_per_cm3": 5.35, "static_dielectric_constant_in_r2scan": 11.3, "electronic_dielectric_constant_in_r2scan": 3.55, "gap_in_hse06_ev": 3.75, "gap_in_r2scan_ev": 2.55, "cells_found_to_trap_one_hole_stably_with_nothing_added_in_hse06": "6 of 6", "level_of_that_hole_above_valence_edge_in_hse06_ev": {"mean": 0.84, "standard_deviation": 0.19, "sites": 6}, "cells_found_to_trap_one_electron_stably_with_nothing_added_in_hse06": "0 of 6"}, "run_times": ["a batch of r²SCAN relaxations in our DFT code, 92 runs (105 atoms): 14 to 854 s each on 16 vCPUs (AMD EPYC, Intel Xeon).", "a batch of r²SCAN single points in our DFT code, 6 runs (105 atoms): 9 to 13 s each on 16 vCPUs (AMD EPYC).", "a batch of HSE06 relaxations in our DFT code, 37 runs (105 atoms): 64 to 2,179 s each on 16 vCPUs (AMD EPYC, Intel Xeon).", "a batch of HSE06 single points in our DFT code, 12 runs (105 atoms): 29 to 349 s each on 16 vCPUs (AMD EPYC)."]}